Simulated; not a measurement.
{"formula": "Ag2CdGeS4", "space_group": "Pmn2_1", "property": "point defect", "of": {"defect": "Ag vacancy"}, "method": {"name": "HSE06 supercell at one k-point, with the atoms held where r²SCAN left them after a search in PBEsol, and corrected for its size", "program": "VASP 6.6.1, with our DFT code for the band gap and the permittivities, and pydefect 0.10.1 for the correction", "known_error": "This sort of defect wasn't checked systematically, but donors' levels deeper than 0.1 eV were 0.3 eV from measured ones on average, and anion vacancies' 0.5 eV."}, "notes": ["Charges from +1 to −1 were calculated, in a supercell of 48 atoms whose images lie 9.7 Å apart. There, at one mean-value k-point, away from Γ, VASP relaxed eight defect structures with PBEsol, and then, with r²SCAN, the best at each charge that the defect held. A relaxation stops, often at its first step in the second functional, once it is predicted to gain under 4 meV more in the first or 8 meV in the second, and that gain is counted. One that runs out of steps may have up to 50 meV left. The size correction (after Kumagai and Oba) uses a static permittivity of 8.6 to 9.6 by axis.", "Only the nearest neighbours are listed, so longer bonds may be left out.", "The remaining notes are on the crystal's structure and ground state.", "r²SCAN puts Cu's and Ag's filled d levels too high, so such a compound's gap is typically 0.6 to 1.1 eV too narrow, and can close."], "caution": "Some of these results are doubtful; see the notes after them.", "values": {"host_band_gap_eV": 1.76, "stable_charges": [1, -1], "further_charges_may_be_stable": true, "transition_levels": [{"charges": "+1/-1", "above_valence_band_eV": 0.15, "below_conduction_band_eV": 1.61}]}, "structure": {"cell": {"a": 7.79, "b": 7.096, "c": 6.656}, "sites": [["Ag", "4b", 0.242, 0.1725, 0], ["Cd", "2a", 0, 0.3583, 0.4812], ["Ge", "2a", 0, 0.6734, 0.9847], ["S", "2a", 0, 0.3809, 0.8657], ["S", "2a", 0, 0.68, 0.319], ["S", "4b", 0.2317, 0.8308, 0.8778]], "relaxed_in": "r²SCAN", "starting_structure": "a calculated one from the Materials Project"}, "ground_state": {"method": "r²SCAN", "program": "our DFT code", "energy_above_hull_meV_per_atom": 0, "magnetic_order": "none"}, "notes_on_the_results": {"notes": ["VASP then ran HSE06 on three of the defect's structures and on the perfect cell, with the atoms held. Those are the states that were stable in r²SCAN or might become so, and the hybrid hasn't tested any other charge. The valence-band top is the perfect cell's highest level, moved by r²SCAN's step from its k-point to the true top, and the gap of 1.8 eV is HSE06's by our DFT code.", "As the Fermi level rises through the gap, the defect's charge goes from +1 to −1. (+1/−1) lies 0.15 eV above the valence-band top and 1.61 eV below the conduction-band bottom. It takes more than one electron at once, but there the charge 0 lies 0.04 eV higher by a hydrogen-like estimate, so near that a negative U isn't shown.", "Counting from the valence-band top, the study from r²SCAN's energies, in the same gap, has (+1/0) at 0.09 eV; (0/−1) shallow, about 0.11 eV from the valence-band top by a hydrogen-like model.", "At a charge of −1, its 4 nearest S (at first 2.52 to 2.57 Å away) move about 0.15 Å inwards. At a charge of +1, one S atom nearby moves 1.0 Å, and then has 1 S at 2.08 Å and 1 Ge at 2.41 Å, while one other S atom moves 0.9 Å.", "In HSE06 some of the charge is in a band at a charge of 0, so that state is left out.", "A charge of 0 came out stable in r²SCAN, and here its energy is only an estimate, so the level that skips it may be false.", "Another form of this crystal is 3 meV per atom lower, so this one may be unstable to a distortion that this supercell can't hold."]}, "run_times": {"this_property": ["Our DFT code, r²SCAN single point (16 atoms, 36 k-points): 12 s on 4 vCPUs (AMD EPYC).", "Our DFT code, HSE06 single point (16 atoms, 54 k-points): 1.9 min on 16 vCPUs (AMD EPYC).", "Our DFT code, r²SCAN single point with band energies (16 atoms, 54 k-points, bands at 4 k-points): 22 s on 4 vCPUs (AMD EPYC).", "Our DFT code, r²SCAN DFPT Γ-point phonons, permittivity and Born charges with their ground state (16 atoms, 72 k-points, 294-point k-mesh for the density and further k-points of its own for the field's response): 6.5 min on 16 vCPUs (Intel Xeon).", "pydefect, finite-size charge corrections, 14 runs: 2 s each on 4 vCPUs, summing to 28 s.", "Its runs, timed or not, include those on the perfect crystal, and the semilocal search for the defect's structures."]}}